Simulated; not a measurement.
{"series": "The ions of WFₙCl, in the gas", "what_changes": "the number of F ligands, n", "about": "These values are gathered from the members' own records, and the series may have further members that aren't given here. A pair of members is compared in the methods that have both. The methods disagree on it if two put it in opposite orders, each by more than any stated margin, and it's otherwise too close to tell if one is within that margin. Signs are counted likewise. A percentage is null where the mean size is within the margin. Agreement between methods doesn't show that they're right.", "quantities": [{"quantity": "the vertical ionisation energy, in eV", "methods_and_checks": ["Single points in PySCF, in a triple-zeta basis with diffuse functions (quadruple zeta for CCSD(T)), on ωB97X-D3(BJ) structures, with a shared spin–orbit shift and, unless the value is vertical, zero-point energy. A member may never have been made. The check that follows covers only the members that are marked as within it. On 24 measured vertical ionisation energies of transition metals' compounds (d⁰ and d¹⁰ halides and oxides, metallocenes and two carbonyls), ωB97M-V is off by a mean of 0.22 eV (2.3%), which passes the limit of 5% that was set beforehand, as do its trends."], "members": [{"member": "WCl", "note": "The spin–orbit shift, which is only rough for a transition metal's ions, is 0.10 eV for this value.", "ωB97M-V": 8.08, "PBE0-D3(BJ)": 8.16, "r²SCAN-D4": 8.16, "B2GP-PLYP-D3(BJ)": 8.02, "CCSD(T)": 8.07}, {"member": "WFCl", "note": "The methods disagree on the spin of WFCl: the quintet is lower in PBE0-D3(BJ) and r²SCAN-D4, by up to 0.44 eV. The relaxed WFCl is taken as the triplet in every method. The methods disagree on the spin of WFCl: the singlet is lower in r²SCAN-D4, by up to 0.13 eV. The relaxed WFCl is taken as the triplet in every method. Its own record has more doubts.", "ωB97M-V": 8.61, "PBE0-D3(BJ)": 8.18, "r²SCAN-D4": 7.92, "B2GP-PLYP-D3(BJ)": 8.38, "CCSD(T)": 8.34}, {"member": "WF2Cl", "ωB97M-V": 8.82, "PBE0-D3(BJ)": 8.84, "r²SCAN-D4": 8.65, "B2GP-PLYP-D3(BJ)": 8.73, "CCSD(T)": 8.78}, {"member": "WF3Cl", "note": "The triplet of WF3Cl lies too close to its singlet to be sure of its spin.", "ωB97M-V": 9.55, "PBE0-D3(BJ)": 9.29, "r²SCAN-D4": 9.1, "B2GP-PLYP-D3(BJ)": 9.33, "CCSD(T)": 9.44}, {"member": "WF4Cl", "ωB97M-V": 9.47, "PBE0-D3(BJ)": 9.27, "r²SCAN-D4": 8.9, "B2GP-PLYP-D3(BJ)": 9.13, "CCSD(T)": 9.26}, {"member": "WF5Cl", "ωB97M-V": 12.9, "PBE0-D3(BJ)": 12.83, "r²SCAN-D4": 12.67, "B2GP-PLYP-D3(BJ)": 12.85, "CCSD(T)": 12.92}], "agreement": {"margin": 0.05, "all methods": {"on_each_member's_sign": {"agree": 6, "disagree": 0}, "on_each_pair's_order": {"agree": 13, "disagree": 1, "too_close_to_tell": 1}}, "PBE0-D3(BJ) against ωB97M-V": {"on_each_member's_sign": {"agree": 6, "disagree": 0}, "on_each_pair's_order": {"agree": 13, "disagree": 0, "too_close_to_tell": 2}, "mean_difference": -0.143, "mean_absolute_difference_as_percent_of_the_mean_size": 1.8, "mean_absolute_difference_in_changes_between_members_as_percent_of_their_mean_size": 12.8}, "r²SCAN-D4 against ωB97M-V": {"on_each_member's_sign": {"agree": 6, "disagree": 0}, "on_each_pair's_order": {"agree": 14, "disagree": 1}, "mean_difference": -0.338, "mean_absolute_difference_as_percent_of_the_mean_size": 3.8, "mean_absolute_difference_in_changes_between_members_as_percent_of_their_mean_size": 19.1}, "B2GP-PLYP-D3(BJ) against ωB97M-V": {"on_each_member's_sign": {"agree": 6, "disagree": 0}, "on_each_pair's_order": {"agree": 15, "disagree": 0}, "mean_difference": -0.165, "mean_absolute_difference_as_percent_of_the_mean_size": 1.7, "mean_absolute_difference_in_changes_between_members_as_percent_of_their_mean_size": 7.6}, "CCSD(T) against ωB97M-V": {"on_each_member's_sign": {"agree": 6, "disagree": 0}, "on_each_pair's_order": {"agree": 15, "disagree": 0}, "mean_difference": -0.103, "mean_absolute_difference_as_percent_of_the_mean_size": 1.1, "mean_absolute_difference_in_changes_between_members_as_percent_of_their_mean_size": 7.7}}}, {"quantity": "the adiabatic ionisation energy, in eV", "methods_and_checks": ["Single points in PySCF, in a triple-zeta basis with diffuse functions (quadruple zeta for CCSD(T)), on ωB97X-D3(BJ) structures, with a shared spin–orbit shift and, unless the value is vertical, zero-point energy. A member may never have been made. Each ion has the lowest form that any start reached. Other isomers weren't searched for, and may lie lower. The check that follows covers only the members that are marked as within it. On 23 measured adiabatic ionisation energies of transition metals' compounds (small oxides, carbonyls, Cp compounds and three monofluorides), ωB97M-V is off by a mean of 0.22 eV (2.9%), which passes the limit of 5% that was set beforehand, as do its trends."], "members": [{"member": "WCl", "note": "The spin–orbit shift, which is only rough for a transition metal's ions, is 0.11 eV for this value.", "ωB97M-V": 7.91, "PBE0-D3(BJ)": 7.97, "r²SCAN-D4": 7.98, "B2GP-PLYP-D3(BJ)": 7.84, "CCSD(T)": 7.91}, {"member": "WFCl", "note": "The methods disagree on the spin of WFCl: the quintet is lower in PBE0-D3(BJ) and r²SCAN-D4, by up to 0.44 eV. The relaxed WFCl is taken as the triplet in every method. The methods disagree on the spin of WFCl: the singlet is lower in r²SCAN-D4, by up to 0.13 eV. The relaxed WFCl is taken as the triplet in every method.", "ωB97M-V": 8.48, "PBE0-D3(BJ)": 8.06, "r²SCAN-D4": 7.82, "B2GP-PLYP-D3(BJ)": 8.29, "CCSD(T)": 8.27}, {"member": "WF2Cl", "note": "The singlet of WF2Cl⁺ lies too close to its triplet to be sure of its spin.", "ωB97M-V": 8.41, "PBE0-D3(BJ)": 8.39, "r²SCAN-D4": 8.25, "B2GP-PLYP-D3(BJ)": 8.33, "CCSD(T)": 8.41}, {"member": "WF3Cl", "note": "The triplet of WF3Cl lies too close to its singlet to be sure of its spin.", "ωB97M-V": 8.63, "PBE0-D3(BJ)": 8.37, "r²SCAN-D4": 8.32, "B2GP-PLYP-D3(BJ)": 8.49, "CCSD(T)": 8.64}, {"member": "WF4Cl", "ωB97M-V": 9.0, "PBE0-D3(BJ)": 8.81, "r²SCAN-D4": 8.52, "B2GP-PLYP-D3(BJ)": 8.77, "CCSD(T)": 8.9}, {"member": "WF5Cl", "ωB97M-V": 11.61, "PBE0-D3(BJ)": 11.61, "r²SCAN-D4": 11.62, "B2GP-PLYP-D3(BJ)": 11.6, "CCSD(T)": 11.64}], "agreement": {"margin": 0.05, "all methods": {"on_each_member's_sign": {"agree": 6, "disagree": 0}, "on_each_pair's_order": {"agree": 12, "disagree": 2, "too_close_to_tell": 1}}, "PBE0-D3(BJ) against ωB97M-V": {"on_each_member's_sign": {"agree": 6, "disagree": 0}, "on_each_pair's_order": {"agree": 13, "disagree": 1, "too_close_to_tell": 1}, "mean_difference": -0.138, "mean_absolute_difference_as_percent_of_the_mean_size": 1.8, "mean_absolute_difference_in_changes_between_members_as_percent_of_their_mean_size": 16.4}, "r²SCAN-D4 against ωB97M-V": {"on_each_member's_sign": {"agree": 6, "disagree": 0}, "on_each_pair's_order": {"agree": 13, "disagree": 2}, "mean_difference": -0.255, "mean_absolute_difference_as_percent_of_the_mean_size": 3.1, "mean_absolute_difference_in_changes_between_members_as_percent_of_their_mean_size": 25.8}, "B2GP-PLYP-D3(BJ) against ωB97M-V": {"on_each_member's_sign": {"agree": 6, "disagree": 0}, "on_each_pair's_order": {"agree": 14, "disagree": 0, "too_close_to_tell": 1}, "mean_difference": -0.12, "mean_absolute_difference_as_percent_of_the_mean_size": 1.3, "mean_absolute_difference_in_changes_between_members_as_percent_of_their_mean_size": 7.4}, "CCSD(T) against ωB97M-V": {"on_each_member's_sign": {"agree": 6, "disagree": 0}, "on_each_pair's_order": {"agree": 14, "disagree": 1}, "mean_difference": -0.045, "mean_absolute_difference_as_percent_of_the_mean_size": 0.6, "mean_absolute_difference_in_changes_between_members_as_percent_of_their_mean_size": 7.5}}}, {"quantity": "the adiabatic electron affinity, in eV", "methods_and_checks": ["Single points in PySCF, in a triple-zeta basis with diffuse functions (quadruple zeta for CCSD(T)), on ωB97X-D3(BJ) structures, with a shared spin–orbit shift and, unless the value is vertical, zero-point energy. A member may never have been made. Each ion has the lowest form that any start reached. Other isomers weren't searched for, and may lie lower. The check that follows covers only the members that are marked as within it. On 36 measured adiabatic electron affinities of transition metals' compounds (mostly oxides and carbonyls, with only two halides), ωB97M-V is off by a mean of 0.20 eV (9.8%), which passes the limit of 12% that was set beforehand, as do its trends."], "members": [{"member": "WCl", "note": "The spin–orbit shift, which is only rough for a transition metal's ions, is 0.25 eV for this value.", "ωB97M-V": 1.68, "PBE0-D3(BJ)": 1.35, "r²SCAN-D4": 1.28, "B2GP-PLYP-D3(BJ)": 1.55, "CCSD(T)": 1.67}, {"member": "WFCl", "note": "The methods disagree on the spin of WFCl: the quintet is lower in PBE0-D3(BJ) and r²SCAN-D4, by up to 0.44 eV. The relaxed WFCl is taken as the triplet in every method. The methods disagree on the spin of WFCl: the singlet is lower in r²SCAN-D4, by up to 0.13 eV. The relaxed WFCl is taken as the triplet in every method. Its own record has more doubts.", "ωB97M-V": 1.54, "PBE0-D3(BJ)": 1.63, "r²SCAN-D4": 1.65, "B2GP-PLYP-D3(BJ)": 1.54, "CCSD(T)": 1.65}, {"member": "WF2Cl", "ωB97M-V": 1.35, "PBE0-D3(BJ)": 1.17, "r²SCAN-D4": 1.19, "B2GP-PLYP-D3(BJ)": 1.35, "CCSD(T)": 1.4}, {"member": "WF3Cl", "note": "The triplet of WF3Cl lies too close to its singlet to be sure of its spin.", "ωB97M-V": 2.38, "PBE0-D3(BJ)": 2.28, "r²SCAN-D4": 2.12, "B2GP-PLYP-D3(BJ)": 2.32, "CCSD(T)": 2.4}, {"member": "WF4Cl", "ωB97M-V": 2.68, "PBE0-D3(BJ)": 2.49, "r²SCAN-D4": 2.26, "B2GP-PLYP-D3(BJ)": 2.53, "CCSD(T)": 2.66}, {"member": "WF5Cl", "ωB97M-V": 3.57, "PBE0-D3(BJ)": 3.31, "r²SCAN-D4": 3.02, "B2GP-PLYP-D3(BJ)": 3.34, "CCSD(T)": 3.5}], "agreement": {"margin": 0.05, "all methods": {"on_each_member's_sign": {"agree": 6, "disagree": 0}, "on_each_pair's_order": {"agree": 14, "disagree": 1}}, "PBE0-D3(BJ) against ωB97M-V": {"on_each_member's_sign": {"agree": 6, "disagree": 0}, "on_each_pair's_order": {"agree": 14, "disagree": 1}, "mean_difference": -0.162, "mean_absolute_difference_as_percent_of_the_mean_size": 8.7, "mean_absolute_difference_in_changes_between_members_as_percent_of_their_mean_size": 17.0}, "r²SCAN-D4 against ωB97M-V": {"on_each_member's_sign": {"agree": 6, "disagree": 0}, "on_each_pair's_order": {"agree": 14, "disagree": 1}, "mean_difference": -0.28, "mean_absolute_difference_as_percent_of_the_mean_size": 14.4, "mean_absolute_difference_in_changes_between_members_as_percent_of_their_mean_size": 27.7}, "B2GP-PLYP-D3(BJ) against ωB97M-V": {"on_each_member's_sign": {"agree": 6, "disagree": 0}, "on_each_pair's_order": {"agree": 14, "disagree": 0, "too_close_to_tell": 1}, "mean_difference": -0.095, "mean_absolute_difference_as_percent_of_the_mean_size": 4.3, "mean_absolute_difference_in_changes_between_members_as_percent_of_their_mean_size": 11.0}, "CCSD(T) against ωB97M-V": {"on_each_member's_sign": {"agree": 6, "disagree": 0}, "on_each_pair's_order": {"agree": 14, "disagree": 0, "too_close_to_tell": 1}, "mean_difference": 0.0133, "mean_absolute_difference_as_percent_of_the_mean_size": 2.1, "mean_absolute_difference_in_changes_between_members_as_percent_of_their_mean_size": 7.5}}}, {"quantity": "the peak of the total cross section for ionisation by electrons, in Å²", "methods_and_checks": ["The binary-encounter-Bethe (BEB) model, on PySCF's Hartree–Fock orbitals with its threshold moved to DFT's ionisation energy, or on G₀W₀'s levels from ωB97X-D3(BJ). Both have core potentials beyond Ne. On 1 measured peak cross section of a transition metal's compound, BEB on Hartree–Fock's levels is off by 0.30 Å² (2.0%), but that is too few to judge."], "members": [{"member": "WCl", "BEB on Hartree–Fock's levels": 9.63, "BEB on G₀W₀'s levels": 10.7}, {"member": "WFCl", "note": "The methods disagree on the spin of WFCl: the quintet is lower in PBE0-D3(BJ) and r²SCAN-D4, by up to 0.44 eV. The relaxed WFCl is taken as the triplet in every method. The methods disagree on the spin of WFCl: the singlet is lower in r²SCAN-D4, by up to 0.13 eV. The relaxed WFCl is taken as the triplet in every method.", "BEB on Hartree–Fock's levels": 8.47, "BEB on G₀W₀'s levels": 10.0}, {"member": "WF2Cl", "BEB on Hartree–Fock's levels": 9.03, "BEB on G₀W₀'s levels": 10.7}, {"member": "WF3Cl", "note": "The triplet of WF3Cl lies too close to its singlet to be sure of its spin.", "BEB on Hartree–Fock's levels": 9.38, "BEB on G₀W₀'s levels": 11.1}, {"member": "WF4Cl", "BEB on Hartree–Fock's levels": 9.73, "BEB on G₀W₀'s levels": 11.9}, {"member": "WF5Cl", "BEB on Hartree–Fock's levels": 10.3, "BEB on G₀W₀'s levels": 12.5}], "agreement": {"BEB on G₀W₀'s levels against BEB on Hartree–Fock's levels": {"on_each_member's_sign": {"agree": 6, "disagree": 0}, "on_each_pair's_order": {"agree": 13, "disagree": 1, "too_close_to_tell": 1}, "mean_difference": 1.73, "mean_absolute_difference_as_percent_of_the_mean_size": 18.3, "mean_absolute_difference_in_changes_between_members_as_percent_of_their_mean_size": 66.3}}}, {"quantity": "the mean static electronic polarisability, in Å³", "methods_and_checks": ["ωB97M-V without its VV10 term, in PySCF, with all electrons in x2c-TZVPPall and diffuse functions. The polarisability is the electronic part alone, from the dipole in small static fields. The check that follows covers only the members that are marked as within it. On 16 measured polarisabilities (of hydrides, halides, three metallocenes and OsO4), ωB97M-V is off by a mean of 0.31 Å³ (3.6%), which passes the limit of 6% that was set beforehand, as do its trends."], "members": [{"member": "WCl", "ωB97M-V": 10.5}, {"member": "WFCl", "note": "The methods disagree on the spin of WFCl: the quintet is lower in PBE0-D3(BJ) and r²SCAN-D4, by up to 0.44 eV. The relaxed WFCl is taken as the triplet in every method. The methods disagree on the spin of WFCl: the singlet is lower in r²SCAN-D4, by up to 0.13 eV. The relaxed WFCl is taken as the triplet in every method.", "ωB97M-V": 9.14}, {"member": "WF2Cl", "ωB97M-V": 7.91}, {"member": "WF3Cl", "note": "The triplet of WF3Cl lies too close to its singlet to be sure of its spin.", "ωB97M-V": 8.41}, {"member": "WF4Cl", "ωB97M-V": 8.29}, {"member": "WF5Cl", "ωB97M-V": 9.16}]}]}